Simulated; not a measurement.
{"series": "N in place of C at the dislocations of 4H-SiC", "what_changes": "the dislocation", "about": "These values are gathered from the members' own records, and the series may have further members that aren't given here. A pair of members is compared in the methods that have both. The methods disagree on it if two put it in opposite orders, each by more than any stated margin, and it's otherwise too close to tell if one is within that margin. Signs are counted likewise. A percentage is null where the mean size is within the margin. Agreement between methods doesn't show that they're right.", "quantities": [{"quantity": "the binding energy at the best place found, with the Fermi level at mid-gap unless a note says otherwise, in eV (positive for attraction)", "methods_and_checks": ["Plane-wave PAW DFT, on periodic arrays of dislocations 1 to 4 nm apart. r²SCAN relaxed the structures, and the other methods are single points. This kind of calculation missed its small check against measurements. In Si, r²SCAN binds neutral O 44% and neutral B 90% more strongly than measured, and neutral Au 53% more weakly, though measurements average over sites. A weaker check of sites, mostly against images of nitride alloys, passed with 9 of 10: in eight cases in GaN, AlN and diamond (four from one experiment) r²SCAN puts the solute on the observed side of the core, as its size alone would, and in GaN it picks the dislocation that gathers more Al, but not the one that gathers more Mg. Binding energies in other hosts, and the charge levels, are unchecked."], "members": [{"member": "basal 30° Shockley partial (C core)", "note": "Its charge is 0 at the core and +1 in the perfect crystal.", "r²SCAN": 1.72, "HSE06": 1.34, "dielectric-dependent r²SCAN hybrid": 1.72}, {"member": "basal 30° Shockley partial (Si core)", "note": "Its charge is +1 at the core and +1 in the perfect crystal.", "r²SCAN": 0.25, "HSE06": 0.25, "dielectric-dependent r²SCAN hybrid": 0.26}, {"member": "basal 90° Shockley partial (C core; double period)", "note": "Its charge is +1 at the core and +1 in the perfect crystal.", "r²SCAN": 0.52, "HSE06": 0.55, "dielectric-dependent r²SCAN hybrid": 0.54}, {"member": "basal 90° Shockley partial (C core; single period)", "note": "Its charge is +1 at the core and +1 in the perfect crystal. Its record lists doubts.", "r²SCAN": 0.53, "HSE06": 0.55, "dielectric-dependent r²SCAN hybrid": 0.55}, {"member": "basal 90° Shockley partial (Si core; double period)", "note": "Its charge is +1 at the core and +1 in the perfect crystal.", "r²SCAN": 0.36, "HSE06": 0.35, "dielectric-dependent r²SCAN hybrid": 0.37}, {"member": "basal 90° Shockley partial (Si core; single period)", "note": "Its charge is +1 at the core and +1 in the perfect crystal. Its record lists doubts.", "r²SCAN": 0.26, "HSE06": 0.25, "dielectric-dependent r²SCAN hybrid": 0.27}, {"member": "Frank partial of vacancy type (C core)", "note": "Its charge is +1 at the core and +1 in the perfect crystal. Its record lists doubts.", "r²SCAN": 0.82, "HSE06": 0.83, "dielectric-dependent r²SCAN hybrid": 0.85}, {"member": "Frank partial of vacancy type (Si core)", "note": "Its charge is +1 at the core and +1 in the perfect crystal.", "r²SCAN": 0.4, "HSE06": 0.39, "dielectric-dependent r²SCAN hybrid": 0.41}, {"member": "threading edge (a-type) dislocation", "note": "Its charge is −1 at the core and +1 in the perfect crystal. In r²SCAN the clean cell would itself take up charge at that Fermi level, so the neutral line isn't the true reference there. Its record lists other doubts.", "r²SCAN": 2.36, "HSE06": 2.05, "dielectric-dependent r²SCAN hybrid": 2.23}], "agreement": {"margin": 0.03, "all methods": {"on_each_member's_sign": {"agree": 9, "disagree": 0}, "on_each_pair's_order": {"agree": 34, "disagree": 0, "too_close_to_tell": 2}}, "HSE06 against r²SCAN": {"on_each_member's_sign": {"agree": 9, "disagree": 0}, "on_each_pair's_order": {"agree": 34, "disagree": 0, "too_close_to_tell": 2}, "mean_difference": -0.0733, "mean_absolute_difference_as_percent_of_the_mean_size": 10.8, "mean_absolute_difference_in_changes_between_members_as_percent_of_their_mean_size": 19.3}, "dielectric-dependent r²SCAN hybrid against r²SCAN": {"on_each_member's_sign": {"agree": 9, "disagree": 0}, "on_each_pair's_order": {"agree": 34, "disagree": 0, "too_close_to_tell": 2}, "mean_difference": -0.00222, "mean_absolute_difference_as_percent_of_the_mean_size": 3.3, "mean_absolute_difference_in_changes_between_members_as_percent_of_their_mean_size": 5.2}}}]}